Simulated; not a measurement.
{"formula": "Ba3Pt2Ag4", "space_group": "C2/m", "property": "electric field gradients and quadrupole couplings", "method": {"name": "r²SCAN", "program": "dft", "known_error": "These runs use's own PAW data, which differ from the ground state's."}, "notes": ["The gradients are for atoms at rest. Vzz is the tensor's principal value of largest size. A coupling is the size of eQVzz/h, for the isotope's tabulated quadrupole moment Q (Stone, IAEA, INDC(NDS)-0833, 2021). A site's number counts its element's sites in the structure's order.", "Spin–orbit coupling is left out, which can move the gradients at and beside Pt. In our tests it moved some heavy elements' by next to nothing, and Bi's in Bi₂Se₃ by over half.", "We haven't compared a gradient at Pt with measurement, so the known error doesn't cover it."], "caution": "Some of these results are doubtful; see the notes after them.", "structure": {"cell": {"a": 11.966, "b": 4.724, "c": 9.236, "beta": 106.1}, "sites": [["Ba", "2a", 0, 0, 0], ["Ba", "4i", 0.3254, 0, 0.3469], ["Pt", "4i", 0.3933, 0, 0.7228], ["Ag", "4i", 0.0451, 0, 0.3792], ["Ag", "4i", 0.2769, 0, 0.9384]], "relaxed_in": "r²SCAN", "starting_structure": "a calculated one from the Alexandria database"}, "values": {"sites": {"Ba1": {"Vzz_1e21_V_per_m2": -4.66, "asymmetry": 0.5, "isotope": "137Ba", "quadrupole_coupling_size_MHz": 26.6, "highest_NQR_line_MHz": 13.8}, "Ba2": {"Vzz_1e21_V_per_m2": -4.13, "asymmetry": 0.25, "isotope": "137Ba", "quadrupole_coupling_size_MHz": 23.6, "highest_NQR_line_MHz": 11.9}, "Pt": {"Vzz_1e21_V_per_m2": 19.0, "asymmetry": 0.13, "Vzz_axis": "at 88° to its shortest bond (to Ag)"}, "Ag1": {"Vzz_1e21_V_per_m2": 12.4, "asymmetry": 0.29}, "Ag2": {"Vzz_1e21_V_per_m2": 10.9, "asymmetry": 0.47}}}, "ground_state": {"method": "r²SCAN", "program": "dft", "energy_above_hull_meV_per_atom": 40, "magnetic_order": "none"}, "notes_on_the_results": {"notes": ["By Löwdin's projections in the DFT code, Pt's d orbitals hold 9.30 electrons, and dxy + dx²−y² − (dxz + dyz)/2 − dz² is −0.03, with z along the axis of Vzz. These counts move charge from anions to cations, so they compare only between sites with like neighbours, and to about 0.03 electron. A positive imbalance makes Vzz more positive, but uneven p orbitals, which aren't counted, often outweigh it.", "The gradient at Pt is what is left of large parts that cancel.", "At Ba1, Ba2, Ag1 and Ag2, a coarser mesh of k-points may change the gradient by up to a quarter, or by 0.04 × 10²¹ V/m² where it is small."]}, "run_times": {"this_property": ["r²SCAN single point with electric field gradients (9 atoms, 1,600 k-points): 45 s on 16 vCPUs (Intel Xeon).", "r²SCAN single point with electric field gradients on a coarser k-mesh as a check (9 atoms, 768 k-points): 2.5 min on 4 vCPUs (Intel Xeon).", "r²SCAN single point (9 atoms, 432 k-points): 24 s on 16 vCPUs (AMD EPYC).", "Together these used 28 vCPU-minutes."]}}